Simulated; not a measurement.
{"step": "TiBr* → Ti* + Br*", "face": "C54-TiSi₂(131)", "about": "Part of a network of reactions for the thermal atomic layer deposition of TiSi2 on itself. The slab was cut from the crystal at rev-vdW-DF2's lattice (a = 4.805, b = 8.267, c = 8.541 Å), and is 7.5 Å thick, with its lowest 50% of atoms held and Si and Ti outermost. In rev-vdW-DF2 its surface energy is 10% above that of the lowest face that was tried, (111), at chemical potentials midway between those of the film's equilibria with its two neighbouring solids. In rev-vdW-DF2's tests of this slab with Cl, CO and an adatom, a finer k-mesh than the energies' moved an energy of adsorption by up to 0.01 eV (0.8%), a wider cell (where the site was the same) by 0.008 eV (0.5%), and more held layers by 0.01 eV (0.7%), where the percentages are of those energies' mean size. By rev-vdW-DF2's static energies this ending would take up more Si even at the film's Si-poor limit, so a lone fragment here binds to a face that would probably be partly covered. The film is taken to be this form of the crystal, though it may grow in another, or be amorphous.", "method": "Plane-wave PAW DFT in our DFT code. rev-vdW-DF2 made the structures and vibrations, from starts that learned potentials proposed, and r²SCAN+rVV10, optB88-vdW and RPBE are single points on those structures. optB88-vdW is close kin to rev-vdW-DF2, so their agreement shows little, and RPBE has no dispersion, so it binds large fragments too weakly. A star marks what is adsorbed. Each fragment is alone in its cell on a clean face, where a film that grows is crowded and rough. Energies are electronic, with no zero-point energy unless they say so. The slab is Ti24Si48, with its lowest 36 atoms held, in a cell of 1.11 nm² by 22.5 Å, with a dipole correction. Its k-mesh is 2×2 shifted for structures and 3×3 shifted for energies, which are extrapolated from a Gaussian smearing of 0.2 eV. Each energy had a search for lower electronic states. rev-vdW-DF2's also tested for a magnet, and the other methods have spin only where it found one. Wavenumbers are with the slab held still, so by the reduced mass the stretch of a bond to one of its atoms is too low, by up to about half where that atom is much the lighter. Reactants and products are each at their lowest found, and apart, from runs that aren't among those timed here. Atoms count as bonded within 1.22 times the sum of their covalent radii plus 0.1 Å, and hollows of different stacking aren't told apart.", "search": "The learned potential PET-MAD began 18 scans and 40 guesses with the bonds half made, and refined the lowest, which it also tried at 24 other places. Another learned potential climbed from 32 copies of the lowest tops. DFT tried 3 of the lowest paths, and a lower one may exist. Moves between sites and conformers are taken to be faster than the step. One calculator jumped between all these structures, which is the likely cause of any warning on its trajectory's energy.", "known_errors": ["Against 15 barriers of small molecules on Ru, Rh, Ir and NiAl, derived from measurements (three are those of functionals that match molecular beams, one of them RPBE), the mean absolute error was 0.41 eV (46% of the mean size) in rev-vdW-DF2, 0.50 (55%) in r²SCAN+rVV10, 0.35 (39%) in optB88-vdW and 0.16 (18%) in RPBE. On average rev-vdW-DF2 put the 7 from the gas 0.56 eV (77%) too low, the 5 splittings on the surface 0.29 eV (31%) too low and the 3 recombinations 0.28 eV (22%) too high. In rev-vdW-DF2, 29 differences between them of over 0.2 eV (0.87 on average) were 58% off, and 86% had the right sign. So rev-vdW-DF2 missed our pass mark (0.2 eV and 25%, with differences under 50% off and 85% right in sign). RPBE met it. Trends between faces are barely tested. No measured case had a halogen, a precursor or a large ligand, or was on Mo or a silicide.", "In all 26 whole reactions that were checked against tabulated enthalpies (of metal halides, carbonyls and RuO₄), all four methods put the way from the gaseous precursor to the film too far uphill, by a mean 1.6 to 1.9 eV a molecule (47% to 57% of the mean size). Their spread doesn't show this error, and how it's shared among the steps is unknown.", "A random 162 steps were searched again on PET-MAD alone, about three times as hard and from another seed. In rev-vdW-DF2 its top was over 0.1 eV lower (about 14% of a typical barrier) in 24, and that much higher in 11. Only 10 of the lower ones were converged saddles that lead to the products, and those were at most 0.5 eV lower.", "As a test of the program alone, VASP made r²SCAN+rVV10 single points on the same structures for 1099 steps of smaller fragments without spin. Its barriers differed from our DFT code's by a mean 0.004 eV (0.6% of their mean size), and by at most 0.03."], "outcome": "The top is a saddle that was converged on DFT's forces, with a negative curvature along its mode. DFT relaxations from its two sides gave the structures before and after it. Those could stop at 0.05 eV/Å, so either may be a shelf and no true minimum.", "top_above_the_reactants_eV": {"rev-vdW-DF2": 0.75, "r²SCAN+rVV10": 0.79, "optB88-vdW": 0.74, "RPBE": 0.76, "range": "0.05 eV, 7% of their mean size (0.05 eV without RPBE)"}, "reaction_energy_eV": {"rev-vdW-DF2": 0.63, "r²SCAN+rVV10": 0.69, "optB88-vdW": 0.61, "RPBE": 0.63, "range": "0.08 eV, 12% of their mean size (0.08 eV without RPBE)", "signs": "agree"}, "rates": {"about": "By transition-state theory, at kT/h over the highest in free energy of the top and the two sides, with no tunnelling, diffusion or count of equivalent paths. Where two fragments meet, a constant is per site, and is to be multiplied by both coverages. The adsorbate's atoms vibrate harmonically on a rigid slab, with imaginary modes and those under 50 cm⁻¹ raised to that, which understates the entropy of what is loosely bound.", "°C": [200, 300, 400], "forward": {"rev-vdW-DF2_zero_point_change_to_the_top_eV": -0.01, "rev-vdW-DF2_prefactor_over_the_top_at_300_°C_per_s": "1.8e+12", "log10_rate_constant_per_s": {"rev-vdW-DF2": [4.3, 5.7, 6.7], "r²SCAN+rVV10": [3.9, 5.3, 6.4], "optB88-vdW": [4.4, 5.8, 6.7], "RPBE": [4.2, 5.6, 6.6], "range": [0.5, 0.5, 0.3], "range_without_RPBE": [0.5, 0.5, 0.3]}}, "backward": {"rev-vdW-DF2_zero_point_change_to_the_top_eV": -0.01, "rev-vdW-DF2_prefactor_over_the_top_at_300_°C_per_s": "2.0e+12", "log10_rate_constant_per_s": {"rev-vdW-DF2": [11.1, 11.3, 11.4], "r²SCAN+rVV10": [11.3, 11.5, 11.6], "optB88-vdW": [10.9, 11.2, 11.3], "RPBE": [11.0, 11.2, 11.4], "range": [0.4, 0.3, 0.3], "range_without_RPBE": [0.4, 0.3, 0.3]}}}, "in_rev-vdW-DF2": {"apart": {"TiBr*": "Ti to 4 Si and 2 Ti; Br to 1 Ti", "Ti*": "Ti to 4 Si and 1 Ti", "Br*": "Br to 1 Ti"}, "along_the_path": {"before": {"eV_against_the_top_on_the_structures_mesh": -0.19, "parting_Ti1–Br2_Å": 2.67, "bonded": "Ti to 3 Si and 1 Ti; Br to 2 Ti"}, "top": {"eV_against_the_top_on_the_structures_mesh": 0.0, "parting_Ti1–Br2_Å": 3.44, "bonded": "Ti to 4 Si and 1 Ti; Br to 1 Ti"}, "after": {"eV_against_the_top_on_the_structures_mesh": -0.14, "parting_Ti1–Br2_Å": 4.7, "bonded": "Ti to 4 Si and 1 Ti; Br to 1 Ti"}}, "at_the_top": {"bonds_to_the_slab_Å": {"Ti1–Si(s)": [2.42, 2.42, 2.53, 3.12], "Ti1–Ti(s)": [2.72], "Br2–Ti(s)": [2.52]}, "bader_charge_e": 0.34, "bader_charges_e": {"Ti1": 0.96, "Br2": -0.62}, "work_function_eV": {"clean": 4.38, "with_it": 4.4}, "d_band_centre_of_the_bonded_atoms_when_clean_eV": 1.09, "largest_move_of_a_slab_atom_Å": 0.4, "wavenumbers_cm-1": "37i 34 142 151 194 247", "structure_Å": "Ti1 0.00 0.00 1.12; Br2 -2.50 1.98 2.41; Ti(s) -2.04 -0.18 -0.68; Si(s) 0.50 -1.44 -0.76; Si(s) 2.25 0.55 0.09; Si(s) -1.47 -2.58 0.19; Si(s) -0.61 1.87 -0.28; Ti(s) -3.01 2.80 0.08"}}, "run_times": ["a search for a fragment's poses with the learned potential PET-MAD (74 atoms): 155 s on 16 vCPUs (AMD EPYC).", "a search for a step's saddles with the learned potential PET-MAD (74 atoms): 799 s on 16 vCPUs (Intel Xeon).", "rev-vdW-DF2 search for a saddle and its ends in our DFT code, with the learned potential PET-MAD choosing the steps, 2 runs (74 atoms): 240 to 437 s each on 16 vCPUs (AMD EPYC).", "rev-vdW-DF2 relaxation of a slab in our DFT code (72 atoms): 31 s on 16 vCPUs (AMD EPYC).", "rev-vdW-DF2 single point on a slab in our DFT code, with a search for lower electronic states, 3 runs (72 to 74 atoms): 17 to 189 s each on 16 vCPUs (AMD EPYC, Intel Xeon).", "r²SCAN+rVV10 single point on a slab in our DFT code, with a search for lower electronic states, 2 runs (72 to 74 atoms): 97 to 214 s each on 16 vCPUs (AMD EPYC, Intel Xeon).", "optB88-vdW single point on a slab in our DFT code, with a search for lower electronic states, 2 runs (72 to 74 atoms): 41 to 54 s each on 16 vCPUs (AMD EPYC, Intel Xeon).", "RPBE single point on a slab in our DFT code, with a search for lower electronic states, 2 runs (72 to 74 atoms): 20 to 38 s each on 16 vCPUs (AMD EPYC, Intel Xeon).", "searches for saddles and their ends with a learned potential, and not DFT (74 atoms): 28 s on one shared H100.", "rev-vdW-DF2 force constants of an adsorbate by finite differences in our DFT code (74 atoms): 198 s on 16 vCPUs (AMD EPYC)."]}